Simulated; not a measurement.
{"formula": "Zr3Mn2Pd", "space_group": "P4/mmm", "property": "plasma frequency and Fermi velocity", "method": {"name": "r²SCAN", "program": "The DFT code and BoltzTraP2 26.3.1", "known_error": "In our tests on 28 metals, its plasma frequencies missed the measured ones by 13% in the median and were mostly too high, most of all in the magnets Fe and FeSn, at 1.7 and 2.6 times the measured."}, "notes": ["BoltzTraP2 interpolated the bands from 459 irreducible k-points. The sums over the Fermi surface are at 300 K, without spin–orbit coupling. The plasma frequency is Drude's, unscreened. All electrons are taken to have one mean free path λ, which isn't calculated. Correlations that make electrons heavier are left out.", "These are the figures of the magnetic order that is given, and can change much with that order.", "The remaining notes are on the crystal's structure and ground state.", "r²SCAN can give a metal moments that are too large, or that the real one lacks, and can choose the wrong order.", "r²SCAN's large moments on Mn made several metals' volumes over 5% too large in our tests."], "structure": {"cell": {"a": 3.177, "c": 11.171}, "sites": [["Zr", "1a", 0, 0, 0], ["Zr", "2g", 0, 0, 0.3357], ["Mn", "2h", 0.5, 0.5, 0.1712], ["Pd", "1d", 0.5, 0.5, 0.5]], "relaxed_in": "r²SCAN", "starting_structure": "a calculated one from the Alexandria database"}, "values": {"plasma_frequency_eV": 4.84, "rms_fermi_velocity_1e5_m_per_s": 4.79, "resistivity_times_mean_free_path_1e-16_ohm_m2": 10.7, "lowest_plasma_frequency_eV": 4.57, "highest_plasma_frequency_eV": 4.97, "resistivity_times_mean_free_path_along_best_axis_1e-16_ohm_m2": 9.8, "resistivity_times_mean_free_path_along_worst_axis_1e-16_ohm_m2": 13.0, "spin_polarisation_of_current_percent": 30}, "ground_state": {"method": "r²SCAN", "program": "dft", "energy_above_hull_meV_per_atom": 94, "magnetic_order": "ferrimagnetic"}, "notes_on_the_results": {"notes": ["The plasma frequency is 4.97 eV in the ab plane and 4.57 along c, with a root mean square of 4.84.", "The resistivity times λ is 9.80 × 10⁻¹⁶ Ω m² in the ab plane and 13.0 along c, with a harmonic mean of 10.7.", "The mean plasma frequency is 3.91 eV for the majority spin and 2.86 eV for the minority spin, which add in squares. In these sums the two spins have 0.35 and 0.39 states per eV and atom, with root-mean-square velocities of 5.61 and 3.90 × 10⁵ m/s. With one relaxation time, the current's spin polarisation is 30%, in favour of the majority spin."]}, "run_times": {"this_property": ["r²SCAN single point with band energies, 5 runs (6 atoms, 968 k-points, spin-polarised): from 8 s (bands at 180 k-points) to 19 s (bands at 320 k-points) on 16 vCPUs (AMD EPYC), summing to 76 s.", "BoltzTraP2, band interpolation and Boltzmann transport, 3 runs (6 atoms, 13 bands): from 9 s (180 irreducible k-points) to 12 s (459 irreducible k-points) on 4 vCPUs (AMD EPYC), summing to 31 s.", "Together these used 22 vCPU-minutes."]}}